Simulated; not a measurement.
{"formula": "Nb2Rh6B", "space_group": "Fm-3m", "property": "plasma frequency and Fermi velocity", "method": {"name": "r²SCAN", "program": "The DFT code and BoltzTraP2 26.3.1", "known_error": "In our tests on 28 metals, its plasma frequencies missed the measured ones by 13% in the median and were mostly too high, most of all in the magnets Fe and FeSn, at 1.7 and 2.6 times the measured."}, "notes": ["BoltzTraP2 interpolated the bands from 165 irreducible k-points. The sums over the Fermi surface are at 300 K, without spin–orbit coupling. The plasma frequency is Drude's, unscreened. All electrons are taken to have one mean free path λ, which isn't calculated. Correlations that make electrons heavier are left out."], "values": {"plasma_frequency_eV": 3.33, "rms_fermi_velocity_1e5_m_per_s": 3.25, "resistivity_times_mean_free_path_1e-16_ohm_m2": 15.6}, "structure": {"cell": {"a": 7.913}, "sites": [["Nb", "8c", 0.25, 0.25, 0.25], ["Rh", "24e", 0.2575, 0, 0], ["B", "4a", 0, 0, 0]], "relaxed_in": "r²SCAN", "starting_structure": "a calculated one from the Open Quantum Materials Database"}, "ground_state": {"method": "r²SCAN", "program": "dft", "energy_above_hull_meV_per_atom": 8, "magnetic_order": "none"}, "notes_on_the_results": {"notes": ["On their own k-mesh, these sums have 0.55 states per eV and atom at the Fermi level."]}, "run_times": {"this_property": ["r²SCAN single point with band energies, 3 runs (9 atoms, 7×7×7 k-mesh): from 8 s (bands at 35 k-points) to 16 s (bands at 165 k-points) on 4 vCPUs (AMD EPYC), summing to 35 s.", "r²SCAN single point with band energies, 2 runs (9 atoms, 7×7×7 k-mesh, bands at 320 k-points): 10 to 12 s each on 16 vCPUs (AMD EPYC).", "BoltzTraP2, band interpolation and Boltzmann transport, 3 runs (9 atoms): from 7 s (11 bands, 35 irreducible k-points) to 11 s (13 bands, 165 irreducible k-points) on 4 vCPUs (Intel Xeon), summing to 29 s.", "Together these used 10 vCPU-minutes."]}}